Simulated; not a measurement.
{"formula": "Na4PbO4", "space_group": "P-1", "property": "spin–orbit splittings at the band edges", "method": {"name": "r²SCAN with spin–orbit coupling", "program": "dft", "known_error": "In our tests on 11 semiconductors with no atom heavier than tellurium, r²SCAN's split-off energies were typically 5% under the measured ones (in Carrier and Wei, arXiv:cond-mat/0403409), while its gaps are usually too narrow, and its spin splittings have had only one test against measurement (Sakano et al., arXiv:1205.3005)."}, "notes": ["The bands, and so the gap, were made self-consistent with spin–orbit coupling, with no atom moved.", "The crystal has an inversion, which with time reversal keeps every level twofold, so no band's spins are split.", "The remaining notes are on the crystal's structure and ground state.", "The gap in r²SCAN is typically 20 to 30% too narrow, by our tests."], "caution": "The crystal's structure or ground state is in some doubt; see the notes after the results.", "structure": {"cell": {"a": 5.931, "b": 5.936, "c": 8.965, "alpha": 70.93, "beta": 82.49, "gamma": 68.76}, "sites": [["Na", "2i", 0.2214, 0.1121, 0.2054], ["Na", "2i", 0.2357, 0.9808, 0.5677], ["Na", "2i", 0.2461, 0.564, 0.4086], ["Na", "2i", 0.2518, 0.7481, 0.9949], ["Pb", "2i", 0.225, 0.3389, 0.7709], ["O", "2i", 0.0107, 0.1155, 0.8041], ["O", "2i", 0.0147, 0.685, 0.6225], ["O", "2i", 0.3419, 0.348, 0.9734], ["O", "2i", 0.4915, 0.1996, 0.6146]], "relaxed_in": "r²SCAN", "starting_structure": "a calculated one from the Materials Project"}, "values": {"r²SCAN_gap_without_the_coupling_eV": 1.81, "r²SCAN_gap_with_the_coupling_eV": 1.82, "valence_top_at": "Γ", "conduction_bottom_at": "Γ", "valence_spin_splitting_meV": 0, "valence_spin_splitting_coefficient_α_eV_Å": 0, "conduction_spin_splitting_meV": 0, "conduction_spin_splitting_coefficient_α_eV_Å": 0}, "ground_state": {"method": "r²SCAN", "program": "dft", "energy_above_hull_meV_per_atom": 22, "magnetic_order": "none"}, "notes_on_the_results": {"notes": ["Without the coupling, neither edge is a threefold level that lies clear of the other bands, so no split-off energy is given.", "The remaining notes are on the crystal's structure and ground state.", "Learned potentials relaxed some other structures of this formula and put them higher, and DFT didn't calculate them, so one may still be lower."]}, "run_times": {"this_property": ["r²SCAN+SOC single point with band energies (18 atoms, 32 k-points, with a search for the band edges over many further k-points): 13 s on 16 vCPUs (AMD EPYC)."]}}